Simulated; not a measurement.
{"formula": "CdF2", "space_group": "Fm-3m", "property": "elastic stiffness", "method": {"name": "r²SCAN, from the stresses under strains of about 1% with the atoms relaxed, at 0 K", "program": "our DFT code", "known_error": "In our tests of r²SCAN on semiconductors and insulators without moments, the bulk modulus was typically 6% from the measured one (167 crystals), and the shear modulus 4%, mostly too high (57)."}, "notes": ["The constants are the independent ones, in Voigt's notation.", "The first three moduli are a polycrystal's, as Hill's means of Reuss's and Voigt's bounds, and they give the sound speeds and the Debye temperature. The hydrostatic bulk modulus is a single crystal's, in the limit of zero pressure. The minimum conductivity is Cahill's estimate of what vibrations alone would carry in the same solid fully disordered, at high temperature, and isn't the crystal's.", "An elastically stable crystal can still have unstable vibrations.", "The remaining notes are on the crystal's structure and ground state.", "The gap of a halide in r²SCAN is typically 25 to 35% too narrow, by our tests."], "values": {"bulk_modulus_GPa": 113, "shear_modulus_GPa": 34.5, "young_modulus_GPa": 94.0, "poisson_ratio": 0.36, "elastically_stable": true, "elastic_constants_GPa": {"C11": 191, "C12": 74.1, "C44": 23.9}, "density_g_per_cm3": 6.39, "hydrostatic_bulk_modulus_GPa": 113, "bulk_modulus_bounds_GPa": [113, 113], "shear_modulus_bounds_GPa": [31.3, 37.7], "universal_anisotropy_index": 1.0, "bulk_over_shear_modulus": 3.27, "young_moduli_along_x_y_z_GPa": [149, 149, 149], "linear_compressibilities_along_x_y_z_per_TPa": [2.95, 2.95, 2.95], "longitudinal_sound_speed_km_per_s": 4.99, "transverse_sound_speed_km_per_s": 2.33, "mean_sound_speed_km_per_s": 2.62, "debye_temperature_K": 331, "minimum_lattice_thermal_conductivity_W_per_m_K": 0.97}, "measured": ["The measured hardness is 1.53 GPa, a Vickers hardness, on the (111) face, on a single crystal (quoted by Buchinskaya et al., Crystallography Reports, 2025).", "The measured elastic constants are C₁₁ = 182.7 GPa, C₁₂ = 66.7 GPa and C₄₄ = 21.8 GPa (quoted by Popov et al., 2010).", "A hardness depends on the load, and on the sample's defects and grain size.", "Crystals usually soften as they warm, so a modulus that is measured at room temperature tends to lie below the true one at 0 K.", "Measured: C11 184 GPa (cubic).", "Measured: C11 184 GPa (fluorite, single crystal, 295 K).", "Measured: C12 66.74 GPa.", "Measured: C12 68 GPa (fluorite, single crystal, 300 K, ultrasonic).", "Measured: C44 21.75 GPa (fluorite, single crystal, 300 K, ultrasonic).", "Measured: C44 21.8 GPa (cubic).", "Measured: Debye temperature 337 K (fluorite, from elastic constants).", "Measured: Debye temperature 317 K (CaF2 type, 298 K, diffraction, X-ray Debye-Waller factors).", "Measured: Debye temperature 328 K.", "Measured: Poisson's ratio 0.36 (fluorite, 295 K, Hill average of single-crystal constants, ultrasonic pulse).", "Measured: Poisson's ratio 0.358 (fluorite, 295 K, Hill average of single-crystal constants, ultrasonic pulse).", "Measured: bulk modulus 105.4 GPa (adiabatic).", "Measured: bulk modulus 105.4 GPa (fluorite, 295 K, adiabatic, ultrasonic pulse).", "Measured: density 6.33 g/cm³ (298 K).", "Measured: longitudinal speed of sound 4.838 km/s (fluorite, 295 K, Hill average of single-crystal constants, ultrasonic pulse).", "Measured: longitudinal speed of sound 4.829 km/s (fluorite, 295 K, Hill average of single-crystal constants, ultrasonic pulse).", "Measured: shear modulus 33 GPa.", "Measured: shear modulus 32.62 GPa (fluorite, 295 K, Hill average of single-crystal constants, ultrasonic pulse).", "Measured: transverse speed of sound 2.274 km/s (fluorite, 295 K, Hill average of single-crystal constants, ultrasonic pulse).", "Measured: transverse speed of sound 2.26 km/s (fluorite, 295 K, Hill average of single-crystal constants, ultrasonic pulse)."], "structure": {"cell": {"a": 5.389}, "sites": [["Cd", "4a", 0, 0, 0], ["F", "8c", 0.25, 0.25, 0.25]], "relaxed_in": "r²SCAN", "starting_structure": "a measured one from the Crystallography Open Database"}, "ground_state": {"method": "r²SCAN", "program": "our DFT code", "energy_above_hull_meV_per_atom": 0, "magnetic_order": "none"}, "notes_on_the_results": {"notes": ["The remaining notes are on the crystal's structure and ground state.", "Only estimates put some other structures of this formula higher, so one may still be lower. They rest on stored DFT results in our DFT code's r²SCAN+rVV10 and VASP's r²SCAN+D4, shifted by a fit to the scale of our DFT code's r²SCAN. Only the shift depends on structures that a learned potential relaxed."]}, "run_times": {"this_property": ["Our DFT code, r²SCAN relaxation in a fixed cell for the elastic constants, 2 runs (3 atoms, 8×8×8 k-mesh, 3 steps): 8 s each on 4 vCPUs (AMD EPYC)."]}}